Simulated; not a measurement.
{"step": "ZnF2* → ZnF* + F*", "face": "Ru(0001)", "about": "Part of a network of reactions for the thermal atomic layer deposition of Ru on itself. The slab was cut from the crystal at rev-vdW-DF2's lattice (a = 2.711, c = 4.276 Å), and is 6.4 Å thick, with its lowest 50% of atoms held. In rev-vdW-DF2's tests of this slab with Cl, CO and an adatom, a finer k-mesh than the energies' moved an energy of adsorption by up to 0.01 eV (0.5%), a wider cell (where the site was the same) by 0.01 eV (0.6%), and more held layers by 0.07 eV (3.3%), where the percentages are of those energies' mean size.", "method": "Plane-wave PAW DFT in our DFT code. rev-vdW-DF2 made the structures and vibrations, from starts that learned potentials proposed, and r²SCAN+rVV10, optB88-vdW and RPBE are single points on those structures. optB88-vdW is close kin to rev-vdW-DF2, so their agreement shows little, and RPBE has no dispersion, so it binds large fragments too weakly. A star marks what is adsorbed. Each fragment is alone in its cell on a clean face, where a film that grows is crowded and rough. Energies are electronic, with no zero-point energy unless they say so. The slab is Ru64, with its lowest 32 atoms held, in a cell of 1.02 nm² by 22.5 Å, with a dipole correction. Its k-mesh is 2×2 shifted for structures and 3×3 shifted for energies, which are extrapolated from a Gaussian smearing of 0.2 eV. Each energy had a search for lower electronic states. rev-vdW-DF2's also tested for a magnet, and the other methods have spin only where it found one. Wavenumbers are with the slab held still, so by the reduced mass the stretch of a bond to one of its atoms is too low, by up to about half where that atom is much the lighter. Reactants and products are each at their lowest found, and apart, from runs that aren't among those timed here. Free molecules and solids were relaxed in rev-vdW-DF2 too, in cells and meshes of their own, and each method has one cutoff for them and the slab. Atoms count as bonded within 1.22 times the sum of their covalent radii plus 0.1 Å, and hollows of different stacking aren't told apart.", "search": "The learned potential PET-MAD began 18 scans and 40 guesses with the bonds half made, and refined the lowest, which it also tried at 24 other places. Another learned potential climbed from 32 copies of the lowest tops. DFT tried 3 of the lowest paths, and a lower one may exist. Moves between sites and conformers are taken to be faster than the step. One calculator jumped between all these structures, which is the likely cause of any warning on its trajectory's energy.", "known_errors": ["Against 15 barriers of small molecules on Ru, Rh, Ir and NiAl, derived from measurements (three are those of functionals that match molecular beams, one of them RPBE), the mean absolute error was 0.41 eV (46% of the mean size) in rev-vdW-DF2, 0.50 (55%) in r²SCAN+rVV10, 0.35 (39%) in optB88-vdW and 0.16 (18%) in RPBE. On average rev-vdW-DF2 put the 7 from the gas 0.56 eV (77%) too low, the 5 splittings on the surface 0.29 eV (31%) too low and the 3 recombinations 0.28 eV (22%) too high. In rev-vdW-DF2, 29 differences between them of over 0.2 eV (0.87 on average) were 58% off, and 86% had the right sign. So rev-vdW-DF2 missed our pass mark (0.2 eV and 25%, with differences under 50% off and 85% right in sign). RPBE met it. Trends between faces are barely tested. No measured case had a halogen, a precursor or a large ligand, or was on Mo or a silicide.", "In all 26 whole reactions that were checked against tabulated enthalpies (of metal halides, carbonyls and RuO₄), all four methods put the way from the gaseous precursor to the film too far uphill, by a mean 1.6 to 1.9 eV a molecule (47% to 57% of the mean size). Their spread doesn't show this error, and how it's shared among the steps is unknown.", "A random 162 steps were searched again on PET-MAD alone, about three times as hard and from another seed. In rev-vdW-DF2 its top was over 0.1 eV lower (about 14% of a typical barrier) in 24, and that much higher in 11. Only 10 of the lower ones were converged saddles that lead to the products, and those were at most 0.5 eV lower.", "As a test of the program alone, VASP made r²SCAN+rVV10 single points on the same structures for 1099 steps of smaller fragments without spin. Its barriers differed from our DFT code's by a mean 0.004 eV (0.6% of their mean size), and by at most 0.03."], "outcome": "In DFT a rough band between a minimum of the reactants and one of the products showed no saddle above both, so the top is the highest minimum on it.", "top_above_the_reactants_eV": {"rev-vdW-DF2": 0.23, "r²SCAN+rVV10": 0.37, "optB88-vdW": 0.23, "RPBE": -0.03, "range": "0.40 eV, 186% of their mean size (0.14 eV without RPBE)"}, "top_above_the_free_molecule_eV": {"rev-vdW-DF2": -1.59, "r²SCAN+rVV10": -1.92, "optB88-vdW": -1.64, "RPBE": -0.97, "range": "0.95 eV, 62% of their mean size (0.33 eV without RPBE)", "signs": "agree"}, "reaction_energy_eV": {"rev-vdW-DF2": -0.03, "r²SCAN+rVV10": 0.11, "optB88-vdW": 0.0, "RPBE": -0.24, "range": "0.35 eV, of values near zero (0.14 eV without RPBE)", "signs": "differ, but only by RPBE's"}, "rates": {"about": "By transition-state theory, at kT/h over the highest in free energy of the top and the two sides, with no tunnelling, diffusion or count of equivalent paths. Where two fragments meet, a constant is per site, and is to be multiplied by both coverages. The adsorbate's atoms vibrate harmonically on a rigid slab, with imaginary modes and those under 50 cm⁻¹ raised to that, which understates the entropy of what is loosely bound.", "°C": [200, 300, 400], "forward": {"rev-vdW-DF2_zero_point_change_to_the_top_eV": -0.01, "rev-vdW-DF2_prefactor_over_the_top_at_300_°C_per_s": "1.3e+14", "log10_rate_constant_per_s": {"rev-vdW-DF2": [11.6, 12.1, 12.5], "r²SCAN+rVV10": [10.2, 10.9, 11.5], "optB88-vdW": [11.6, 12.1, 12.5], "RPBE": [13.0, 13.1, 13.1], "range": [2.8, 2.2, 1.6], "range_without_RPBE": [1.4, 1.2, 1.0]}}, "backward": {"rev-vdW-DF2_zero_point_change_to_the_top_eV": 0.0, "rev-vdW-DF2_prefactor_over_the_top_at_300_°C_per_s": "1.2e+13", "log10_rate_constant_per_s": {"rev-vdW-DF2": [10.2, 10.8, 11.2], "r²SCAN+rVV10": [10.2, 10.7, 11.2], "optB88-vdW": [10.5, 11.0, 11.4], "RPBE": [9.3, 9.8, 10.2], "range": [1.2, 1.2, 1.2], "range_without_RPBE": [0.3, 0.3, 0.2]}}, "from_the_gas": {"about": "Of an ideal gas that is trapped at every collision, and then either leaves or takes this step, on 15 sites a nm².", "collisions_per_site_and_s_at_10_Pa": [7900.0, 7200.0, 6700.0], "log10_chance_per_collision": {"rev-vdW-DF2": [0.0, 0.0, 0.0], "r²SCAN+rVV10": [0.0, 0.0, 0.0], "optB88-vdW": [0.0, 0.0, 0.0], "RPBE": [0.0, 0.0, 0.0], "range": [0.0, 0.0, 0.0], "range_without_RPBE": [0.0, 0.0, 0.0]}}}, "in_rev-vdW-DF2": {"apart": {"ZnF2*": "Zn to 3 Ru; F to 1 Ru (×2)", "ZnF*": "Zn to 3 Ru", "F*": "F to 3 Ru"}, "along_the_path": {"before": {"eV_against_the_top_on_the_structures_mesh": 0.0, "parting_Zn1–F2_Å": 2.18, "bonded": "Zn to 2 Ru; F to 1 Ru"}, "top": {"eV_against_the_top_on_the_structures_mesh": 0.0, "parting_Zn1–F2_Å": 2.18, "bonded": "Zn to 2 Ru; F to 1 Ru"}, "after": {"eV_against_the_top_on_the_structures_mesh": -0.02, "parting_Zn1–F2_Å": 3.29, "bonded": "Zn to 3 Ru; F to 1 Ru"}}, "at_the_top": {"bonds_to_the_slab_Å": {"Zn1–Ru(s)": [2.63, 2.64], "F2–Ru(s)": [2.03]}, "own_bonds_Å": {"Zn1–F2": 2.18, "Zn1–F3": 1.77}, "bader_charge_e": -0.49, "bader_charges_e": {"Zn1": 0.85, "F2": -0.66, "F3": -0.68}, "work_function_eV": {"clean": 5.3, "with_it": 6.55}, "d_band_centre_of_the_bonded_atoms_when_clean_eV": -1.46, "largest_move_of_a_slab_atom_Å": 0.04, "wavenumbers_cm-1": "24 40 60 72 78 131 184 403 617", "structure_Å": "Zn1 0.00 0.00 2.23; F2 -0.02 2.17 2.06; F3 -0.01 -0.38 3.96; Ru(s) -1.39 -0.13 -0.01; Ru(s) 1.37 -0.13 -0.01; Ru(s) -0.01 2.24 0.03"}}, "notes": ["No barrier was sought between the gas and its adsorbed state."], "run_times": ["a search for a fragment's poses with the learned potential PET-MAD (67 atoms): 395 s on 16 vCPUs (Intel Xeon).", "a search for a step's saddles with the learned potential PET-MAD (67 atoms): 622 s on 16 vCPUs (Intel Xeon).", "rev-vdW-DF2 search for a saddle and its ends in our DFT code, with the learned potential PET-MAD choosing the steps, 2 runs (67 atoms): 359 to 845 s each on 16 vCPUs (AMD EPYC, Intel Xeon).", "rev-vdW-DF2 relaxation of a slab in our DFT code (64 atoms): 29 s on 16 vCPUs (AMD EPYC).", "rev-vdW-DF2 single point on a slab in our DFT code, with a search for lower electronic states, 3 runs (64 to 67 atoms): 16 to 310 s each on 16 vCPUs (AMD EPYC).", "r²SCAN+rVV10 single point on a slab in our DFT code, with a search for lower electronic states, 2 runs (64 to 67 atoms): 130 to 134 s each on 16 vCPUs (AMD EPYC).", "optB88-vdW single point on a slab in our DFT code, with a search for lower electronic states, 2 runs (64 to 67 atoms): 32 to 42 s each on 16 vCPUs (AMD EPYC).", "RPBE single point on a slab in our DFT code, with a search for lower electronic states, 2 runs (64 to 67 atoms): 24 to 148 s each on 16 vCPUs (AMD EPYC, Intel Xeon).", "searches for saddles and their ends with a learned potential, and not DFT (67 atoms): 12 s on one shared H100.", "rev-vdW-DF2 force constants of an adsorbate by finite differences in our DFT code (67 atoms): 211 s on 16 vCPUs (AMD EPYC)."]}